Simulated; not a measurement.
{"formula": "BaAg2Hg2O4", "space_group": "P4/nbm", "property": "Seebeck coefficient against doping and temperature", "of": {"carriers": "electrons"}, "method": {"name": "Boltzmann equation at a constant relaxation time, on r²SCAN's bands with spin–orbit coupling", "program": "The DFT code and BoltzTraP2 26.3.1", "known_error": "In our only tests with gaps over 1 eV in r²SCAN, on three oxides and TiCoSb, whose gaps reach 2.2 eV, it fell short of all 14 measured coefficients, typically by a third."}, "notes": ["BoltzTraP2 interpolated the bands from 78 k-points that symmetry leaves distinct, and misses further points near the edges by about 1 meV.", "Each mass is that of one parabolic band with as many electrons and the same conductivity or Seebeck coefficient.", "The values without an axis are for grains of all orientations side by side.", "While one sign of carrier conducts, the coefficient depends on how the relaxation time changes with energy, and not on its length. The second set of values has scattering in proportion to the density of states, which in doped crystals missed measurements by more, nearly always falling short, and sometimes had the wrong sign.", "Doping only moves the Fermi level in the static crystal's bands, which is crude at 10²¹ per cm³. Phonon drag and polarons are left out, and whether the crystal can be so doped or so heated isn't calculated.", "The remaining notes are on the crystal's structure and ground state.", "r²SCAN puts Cu's and Ag's filled d levels too high, so such a compound's gap is typically 0.8 to 1.5 eV too narrow, and can close."], "caution": "Some of these results are doubtful; see the notes after them.", "values": {"net_doping_per_cm3": [1e+18, 1e+19, 1e+20, 1e+21], "seebeck_coefficient_microvolt_per_K": {"300 K": [-349, -165, -47, null], "600 K": [-440, -247, -91, null], "900 K": [-499, -304, -137, null]}, "seebeck_coefficient_with_scattering_by_density_of_states_microvolt_per_K": {"300 K": [-298, -123, -26, null], "600 K": [-387, -197, -49, null], "900 K": [-438, -244, -72, null]}, "seebeck_coefficient_by_axis_microvolt_per_K": {"a": {"300 K": [-348, -164, -47, null], "600 K": [-439, -246, -88, null], "900 K": [-496, -301, -131, null]}, "c": {"300 K": [-349, -165, -48, null], "600 K": [-442, -249, -96, null], "900 K": [-504, -310, -146, null]}}, "conductivity_over_relaxation_time_1e18_per_ohm_m_s": {"300 K": [0.084, 0.83, 7.4, null], "600 K": [0.08, 0.79, 7.1, null], "900 K": [0.074, 0.73, 6.5, null]}, "conductivity_over_relaxation_time_by_axis_1e18_per_ohm_m_s": {"a": {"300 K": [0.083, 0.81, 7.2, null], "600 K": [0.078, 0.77, 6.8, null], "900 K": [0.071, 0.71, 6.2, null]}, "c": {"300 K": [0.087, 0.86, 7.7, null], "600 K": [0.083, 0.82, 7.5, null], "900 K": [0.078, 0.77, 7.0, null]}}, "undoped_seebeck_coefficient_microvolt_per_K": {"900 K": -563}, "undoped_seebeck_coefficient_with_scattering_by_density_of_states_microvolt_per_K": {"900 K": -786}, "undoped_seebeck_coefficient_by_axis_microvolt_per_K": {"a": {"900 K": -603}, "c": {"900 K": -494}}, "undoped_conductivity_over_relaxation_time_1e18_per_ohm_m_s": {"900 K": 0.0011}, "undoped_conductivity_over_relaxation_time_by_axis_1e18_per_ohm_m_s": {"a": {"900 K": 0.0011}, "c": {"900 K": 0.0013}}, "undoped_carriers_of_each_sign_per_cm3": {"900 K": 1.3e+16}, "fermi_level_above_the_conduction_band_bottom_eV": {"300 K": [-0.04, 0.04, 0.22, null], "600 K": [-0.13, 0.0, 0.21, null], "900 K": [-0.26, -0.07, 0.18, null]}, "conductivity_mass_in_electron_masses": {"300 K": [0.34, 0.34, 0.38, null], "600 K": [0.35, 0.36, 0.4, null], "900 K": [0.38, 0.39, 0.44, null]}, "seebeck_mass_in_electron_masses": {"300 K": [0.32, 0.33, 0.34, null], "600 K": [0.33, 0.33, 0.35, null], "900 K": [0.35, 0.35, 0.38, null]}, "highest_power_factor_over_relaxation_time_1e10_W_per_m_K2_s": {"300 K": 2.6, "600 K": 10, "900 K": 22}, "doping_at_that_power_factor_per_cm3": {"300 K": 5e+20, "600 K": 6e+20, "900 K": 7e+20}, "seebeck_coefficient_at_that_power_factor_microvolt_per_K": {"300 K": -33, "600 K": -64, "900 K": -89}, "with_a_coefficient_of_at_least_100_microvolt_per_K": {"highest_power_factor_over_relaxation_time_1e10_W_per_m_K2_s": {"300 K": 2.3, "600 K": 6.3, "900 K": 13}, "doping_at_that_power_factor_per_cm3": {"300 K": 2e+19, "600 K": 5e+19, "900 K": 2e+20}, "seebeck_coefficient_at_that_power_factor_microvolt_per_K": {"300 K": -133, "600 K": -135, "900 K": -101}}, "gap_of_these_bands_eV": 1.39}, "structure": {"origin_choice": 2, "cell": {"a": 6.821, "c": 7.091}, "sites": [["Ag", "4e", 0, 0, 0], ["Ba", "2b", 0.25, 0.25, 0.5], ["Hg", "4h", 0.75, 0.25, 0.2795], ["O", "8m", 0.0419, 0.9581, 0.2887]], "relaxed_in": "r²SCAN", "starting_structure": "a measured one from the Crystallography Open Database"}, "ground_state": {"method": "r²SCAN", "program": "dft", "energy_above_hull_meV_per_atom": 0, "magnetic_order": "none"}, "notes_on_the_results": {"notes": ["The bands have a gap of 1.39 eV, against a gap of 1.47 eV without spin–orbit coupling.", "Within 0.3 eV of their bottom, the conduction bands have minima at Γ (one valley).", "The undoped values hang on the gap, and the coefficient above all on the assumption that electrons and holes have the same relaxation time. At 900 K they hold only for a perfect crystal, since a real one's defects can outnumber so few carriers. At 300 and 600 K the gap is too wide for the sums to give them.", "A null Seebeck coefficient at one doping is where the Fermi level would lie over 0.5 eV beyond the gap, which wasn't calculated.", "The highest power factor is sought among the dopings of 10¹⁷ to 10²¹ per cm³ that give the coefficient the carriers' own sign, and leave the Fermi level within 0.5 eV of the gap. At 300, 600 and 900 K it is still rising at one of those limits. At 300, 600 and 900 K its coefficient is under 100 μV/K in size, so the carriers' own conduction of heat would leave a poor thermoelectric."]}, "run_times": {"this_property": ["r²SCAN+SOC single point with band energies, 3 runs (18 atoms, 36 k-points): from 13 s (bands at 24 k-points) to 38 s (bands at 71 k-points) on 16 vCPUs (AMD EPYC), summing to 68 s.", "BoltzTraP2, band interpolation and Boltzmann transport (18 atoms, 11 bands, 78 irreducible k-points): 3 s on 4 vCPUs (AMD EPYC).", "BoltzTraP2, band interpolation and search for valleys (18 atoms, 11 bands, 78 irreducible k-points): 2 s on 4 vCPUs (AMD EPYC).", "Together these used 18 vCPU-minutes."]}}